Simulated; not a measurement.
{"material": "amorphous Co₅₆Al₁₉Ga₁₄Zr₁₁", "nominal_atomic_percent": {"Al": 19.0, "Co": 56.0, "Ga": 14.0, "Zr": 11.0}, "how_its_cells_were_made": "The learned potential PET-OMat-S 1.0 cooled 4 melts of about 100 atoms (starting temperature 1800 to 2200 K) at 20 to 24 K/ps, with its pressure corrected to DFT's, to 45% of their starting temperature, and then to 300 K in a few ps. VASP, in r²SCAN at one k-point, with collinear spin from a ferromagnetic start, then relaxed each glass's atoms and volume at 0 K. So fast a quench leaves more disorder than a real glass has, and the composition may really crystallise or unmix.", "cell": "Number 3 of 4. One cell's values scatter about the glass's.", "atoms_in_the_cell": {"Al": 19, "Co": 55, "Ga": 14, "Zr": 11}, "structure": {"method": "A learned potential's quench, relaxed in r²SCAN by VASP.", "cubic_cell_side_angstrom": 10.944, "positions_angstrom": {"Al": [[5.76, 0.56, 3.02], [8.03, 4.47, 8.67], [8.5, 0.71, 5.92], [7.17, 8.89, 3.3], [9.49, 3.41, 2.42], [1.74, 9.95, 6.22], [9.97, 8.41, 3.2], [5.03, 1.64, 5.66], [10.1, 10.87, 0.26], [0.41, 2.15, 10.53], [4.52, 3.72, 10.26], [0.38, 8.06, 8.36], [10.25, 2.09, 4.53], [0.48, 2.72, 7.94], [7.41, 7.88, 10.44], [3.04, 8.73, 8.43], [6.04, 10.18, 5.42], [1.59, 1.0, 4.21], [4.52, 6.29, 9.04]], "Co": [[6.24, 4.69, 1.53], [3.75, 10.94, 4.55], [5.97, 7.69, 1.53], [6.86, 6.89, 8.2], [0.08, 0.98, 6.44], [4.7, 6.47, 6.55], [10.07, 3.97, 9.51], [8.61, 6.91, 4.52], [8.65, 9.29, 5.12], [0.47, 9.89, 2.04], [9.97, 8.17, 0.13], [2.17, 6.38, 8.47], [3.17, 6.54, 2.55], [6.18, 0.45, 7.63], [1.58, 4.2, 9.54], [0.03, 8.16, 5.71], [2.65, 2.12, 9.24], [0.23, 4.2, 0.76], [4.0, 8.62, 5.73], [1.0, 3.42, 5.63], [7.61, 4.77, 3.42], [7.82, 2.69, 4.53], [4.58, 2.3, 7.93], [4.56, 6.16, 0.65], [7.3, 3.4, 10.79], [10.7, 10.43, 4.51], [5.26, 2.23, 1.12], [9.14, 6.64, 9.14], [1.19, 9.04, 10.76], [8.25, 9.37, 1.1], [6.64, 7.89, 5.74], [3.95, 4.19, 2.04], [5.7, 4.43, 8.22], [2.73, 7.31, 10.47], [2.15, 7.21, 6.31], [2.55, 2.66, 0.56], [9.36, 3.11, 6.74], [10.16, 9.9, 6.96], [9.98, 5.7, 2.7], [6.88, 10.11, 9.59], [0.22, 1.51, 2.11], [2.49, 5.13, 0.44], [6.24, 1.96, 9.44], [9.18, 2.26, 0.46], [5.14, 4.08, 5.83], [7.72, 9.73, 7.32], [3.09, 5.55, 4.76], [5.9, 9.9, 1.12], [3.21, 2.94, 4.68], [6.56, 5.67, 10.37], [4.79, 9.07, 3.42], [3.95, 10.68, 7.16], [0.35, 6.17, 10.04], [7.31, 2.49, 2.19], [5.03, 8.32, 10.21]], "Ga": [[2.49, 1.56, 6.69], [6.98, 2.68, 7.02], [9.08, 5.31, 0.31], [1.98, 0.29, 0.66], [0.73, 6.29, 4.4], [8.91, 7.59, 6.91], [3.62, 8.79, 1.24], [8.04, 6.81, 2.05], [5.51, 8.86, 7.83], [7.27, 0.8, 0.39], [5.55, 3.39, 3.62], [9.72, 4.6, 4.82], [3.43, 1.63, 2.57], [9.24, 9.48, 9.19]], "Zr": [[1.06, 10.9, 8.81], [3.04, 4.33, 7.25], [5.46, 6.38, 3.79], [4.46, 0.08, 9.99], [7.32, 5.3, 6.09], [8.79, 0.37, 2.86], [1.42, 3.91, 3.0], [2.14, 8.81, 3.74], [0.83, 6.88, 1.53], [8.9, 1.37, 8.81], [10.81, 5.41, 7.29]]}}, "density": {"method": "The volume that VASP's r²SCAN gave after the learned potential's quench.", "known_error": "Against 31 measured amorphous metals it was 3% high on average, and its root-mean-square error in a change was 9%.", "g_per_cm3": 7.26}}